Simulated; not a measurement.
{"formula": "Hf4AuAlN2", "space_group": "P-6m2", "property": "electric field gradients and quadrupole couplings", "method": {"name": "r²SCAN", "program": "dft", "known_error": "These runs use's own PAW data, which differ from the ground state's."}, "notes": ["The gradients are for atoms at rest. Vzz is the tensor's principal value of largest size. A coupling is the size of eQVzz/h, for the isotope's tabulated quadrupole moment Q (Stone, IAEA, INDC(NDS)-0833, 2021). A site's number counts its element's sites in the structure's order.", "Spin–orbit coupling is left out, which can move the gradients at and beside Hf and Au. In our tests it moved some heavy elements' by next to nothing, and Bi's in Bi₂Se₃ by over half."], "caution": "Some of these results are doubtful; see the notes after them.", "values": {"sites": {"Hf1": {"Vzz_1e21_V_per_m2": 7.23, "asymmetry": 0.0, "isotope": "177Hf", "quadrupole_coupling_size_MHz": 589, "highest_NQR_line_MHz": 126}, "Hf2": {"Vzz_1e21_V_per_m2": 6.88, "asymmetry": 0.0, "isotope": "177Hf", "quadrupole_coupling_size_MHz": 560, "highest_NQR_line_MHz": 120}, "Au": {"Vzz_1e21_V_per_m2": -53.4, "asymmetry": 0.0, "Vzz_axis": "along c", "isotope": "197Au", "quadrupole_coupling_size_MHz": 707, "highest_NQR_line_MHz": 353}, "Al": {"Vzz_1e21_V_per_m2": -4.82, "asymmetry": 0.0, "isotope": "27Al", "quadrupole_coupling_size_MHz": 17.1, "highest_NQR_line_MHz": 5.13}, "N": {"Vzz_1e21_V_per_m2": -0.44, "asymmetry": 0.0, "isotope": "14N", "quadrupole_coupling_size_MHz": 0.217, "highest_NQR_line_MHz": 0.163}}}, "structure": {"cell": {"a": 3.219, "c": 14.042}, "sites": [["Hf", "2g", 0, 0, 0.3383], ["Hf", "2h", "1/3", "2/3", 0.1589], ["Au", "1a", 0, 0, 0], ["Al", "1d", "1/3", "2/3", 0.5], ["N", "2i", "2/3", "1/3", 0.2463]], "relaxed_in": "r²SCAN", "starting_structure": "a calculated one from the Open Quantum Materials Database"}, "ground_state": {"method": "r²SCAN", "program": "dft", "energy_above_hull_meV_per_atom": 72, "magnetic_order": "none"}, "notes_on_the_results": {"notes": ["By Löwdin's projections in the DFT code, Au's d orbitals hold 9.52 electrons, and dxy + dx²−y² − (dxz + dyz)/2 − dz² is +0.10, with z along the axis of Vzz. These counts move charge from anions to cations, so they compare only between sites with like neighbours, and to about 0.03 electron. A positive imbalance makes Vzz more positive, but uneven p orbitals, which aren't counted, often outweigh it.", "The gradient at Au is less sure than the known error says. Those of linear gold(I) were 11 to 38% too small, and those of square-planar gold(III) up to 1.9 mm/s off, most of all where the measured one is near zero.", "At Hf1, Hf2, Al and N, a coarser mesh of k-points may change the gradient by up to a quarter, or by 0.04 × 10²¹ V/m² where it is small."]}, "run_times": {"this_property": ["r²SCAN single point with electric field gradients (8 atoms, 3,750 k-points): 1.9 min on 4 vCPUs (Intel Xeon).", "r²SCAN single point with electric field gradients on a coarser k-mesh as a check (8 atoms, 2,000 k-points): 57 s on 4 vCPUs (Intel Xeon).", "r²SCAN single point (8 atoms, 900 k-points): 50 s on 4 vCPUs (AMD EPYC).", "Together these used 15 vCPU-minutes."]}}